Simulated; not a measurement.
{"formula": "Mn3Rh4Al", "space_group": "Pmmm", "property": "electric field gradients and quadrupole couplings", "method": {"name": "r²SCAN", "program": "dft", "known_error": "In our tests on 74 crystals, none a known magnet or with a U, 83 quadrupole couplings lay typically 10% from the measured ones, but small ones can be far off, and in four salts with nearly degenerate d orbitals Fe's Mössbauer splittings were mostly 1.6 to 3 times too large."}, "notes": ["The gradients are for atoms at rest. Vzz is the tensor's principal value of largest size. A coupling is the size of eQVzz/h, for the isotope's tabulated quadrupole moment Q (Stone, IAEA, INDC(NDS)-0833, 2021). A site's number counts its element's sites in the structure's order.", "The gradients are those of the magnetic state, whose order, uneven filling of the orbitals or slight distortion can give a site a gradient or an asymmetry that the structure's symmetry forbids. Where it makes a site's atoms differ, the largest is given. An NQR line leaves out the hyperfine field of that order, which would split it.", "The remaining notes are on the crystal's structure and ground state.", "r²SCAN can give a metal moments that are too large, or that the real one lacks, and can choose the wrong order.", "r²SCAN's large moments on Mn made several metals' volumes over 5% too large in our tests."], "structure": {"cell": {"a": 3.037, "b": 4.248, "c": 8.54}, "sites": [["Mn", "1a", 0, 0, 0], ["Mn", "2r", 0, 0.5, 0.2487], ["Rh", "1f", 0.5, 0.5, 0], ["Rh", "1h", 0.5, 0.5, 0.5], ["Rh", "2s", 0.5, 0, 0.2579], ["Al", "1c", 0, 0, 0.5]], "relaxed_in": "r²SCAN", "starting_structure": "a calculated one from the Alexandria database"}, "values": {"sites": {"Mn1": {"Vzz_1e21_V_per_m2": 0.68, "asymmetry": 0.02, "isotope": "55Mn", "quadrupole_coupling_size_MHz": 5.43, "highest_NQR_line_MHz": 1.63}, "Mn2": {"Vzz_1e21_V_per_m2": -0.64, "asymmetry": 0.31, "isotope": "55Mn", "quadrupole_coupling_size_MHz": 5.07, "highest_NQR_line_MHz": 1.49}, "Rh1": {"Vzz_1e21_V_per_m2": -2.43, "asymmetry": 0.72}, "Rh2": {"Vzz_1e21_V_per_m2": -0.98, "asymmetry": 0.56}, "Rh3": {"Vzz_1e21_V_per_m2": 1.9, "asymmetry": 0.52}, "Al": {"Vzz_1e21_V_per_m2": -0.69, "asymmetry": 0.14, "Vzz_axis": "along c", "isotope": "27Al", "quadrupole_coupling_size_MHz": 2.43, "highest_NQR_line_MHz": 0.726}}}, "ground_state": {"method": "r²SCAN", "program": "dft", "energy_above_hull_meV_per_atom": 0, "magnetic_order": "antiferromagnetic"}, "notes_on_the_results": {"notes": ["By Löwdin's projections, Al's p orbital along the axis of Vzz holds 0.85 electrons, and the two across it 0.76 each on average. These counts move charge from anions to cations, so they compare only between sites with like neighbours, and to about 0.03 electron. In our tests an imbalance of under 0.2 electron followed the gradient poorly.", "At Mn1, Mn2, Rh1, Rh2 and Rh3, a coarser mesh of k-points may change the gradient by up to a quarter, or by 0.04 × 10²¹ V/m² where it is small."]}, "run_times": {"this_property": ["r²SCAN single point with electric field gradients, 2 runs (16 atoms, spin-polarised): 55 s (384 k-points) and 89 s (864 k-points) on 16 vCPUs (AMD EPYC).", "r²SCAN single point (16 atoms, 384 k-points, spin-polarised): 76 s on 16 vCPUs (AMD EPYC).", "Together these used 59 vCPU-minutes."]}}